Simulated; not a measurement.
{"film": "amorphous In–Ga–Zn oxide (In:Ga:Zn = 4:2:3)", "defect": "two H in an oxygen vacancy", "method": "Plane-wave PAW DFT in VASP 6.6.1, with the potentials In_d, Ga_d_GW, Zn, O and H, at 450 eV, in a periodic amorphous cell of about 72 metal atoms, made self-consistent at the one k-point (¼, ¼, ¼). Each run begins with a rough one in PBEsol, which in a charged cell gives a BRMIX warning, as it starts from neutral atoms. Every run is a single point at a structure that r²SCAN relaxed in our DFT code, in a cell that a learned potential had quenched. A defect's structure is a minimum from a search about one site. It needn't be the lowest there, nor its charge the stable one. The cell has one defect for about 100 O, and a uniform background cancels any charge. Its O are matched to the perfect film's by the least movement, which also names any vacant site, and a distance from the defect is from the nearest of that site and its H. r²SCAN and LAK are meta-GGAs, and HSE06 is a screened hybrid. A shift is a core electron's binding energy, as XPS sees it, less its element's mean in the perfect cell. An initial-state shift has no hole, and is that of the depth of r²SCAN's 1s level, for the metals too. A shift with the hole comes from the cost in total energy of taking an electron from one atom's O 1s, In 3d, Ga 2p or Zn 2p shell and out of the cell, while the valence electrons relax, without spin, and the atoms and the other core electrons are held. That cost less the 1s level's depth is set against its mean over eight O, or two atoms of that metal, drawn at random from the perfect cell, and the difference is added to the initial-state shift. A defect's cell is aligned with the perfect one on the levels of the half of the atoms that lie furthest from the defect. The atoms described are any hydroxyl's O, the nearest metal to any H on metal and, where electrons are trapped, the nearby metal or pair of metals whose spheres gain most s electrons in r²SCAN. Beside an H, those must also match the metals that hold the electrons in our DFT code. If that leaves no O or no metal, the most changed one is added, which is that within 4 Å whose 1s level the defect moves most, up or down. In, Ga and Zn count as bonded to O within 2.65, 2.35 and 2.5 Å, and to H within 2.45, 2.2 and 2.25, and H to O within 1.3.", "film's_making": "The film is modelled by 6 cubic, periodic and stoichiometric cells of 168 atoms, with no surface and no hydrogen of their own. A learned potential cooled each from a melt, at 10 K/ps from 1,900 to 700 K, at no pressure. 2 more of this film's cells were dropped for beginning to crystallise. r²SCAN relaxed the cells to zero pressure, though a cube keeps a shear stress of about 1 GPa, and aged them: it put a vacancy (neutral, and +2) or a proton at each O, or a hydride beside each metal atom, relaxed, undid that and relaxed again, and kept any form that was over 0.04 eV lower with no O–O or metal–metal bond. A wider search can still find lower ones. A sputtered or ALD film isn't made so, and its structure may differ.", "known_errors": "An initial-state shift can have the wrong sign beside a defect: in our first 450 or so defects, r²SCAN's hole added 0.4 to 1.0 eV at a hydroxyl, and took 0.3 to 1.0 eV from a metal with trapped electrons, 0.2 ± 0.1 from a hydride's metal and 0.1 ± 0.2 from an O beside a vacancy. Beside a charged defect that was alone, with no free carriers, the shifts would be roughly 0.2 eV higher for each positive charge and lower for each negative one, which can be 100% of them, and that isn't added. The few drawn atoms leave the zero of the shifts with a hole unsure by about 0.04 eV, or 8% of a shift of 0.5 eV. In five defects' cells, a cutoff of 600 eV or four k-points moved r²SCAN's shifts by at most 0.01 eV, or 2% of their mean size. Between gases, such shifts were within about 5% of those of PySCF with all electrons, though each metal had only two or three gases. No larger cell was tried, and no second code has repeated a film.", "lab_check": "Against hydroxyls' measured O 1s shifts in eight crystalline hydroxides and oxyhydroxides, r²SCAN's were 14% (0.16 eV) off on average, mostly too small, which passes our bar of 25%. LAK's and HSE06's were 12% off. In amorphous InGaZnO₄, ZnGa₂O₄ and ZnAl₂O₄, seven separations of O 1s from a metal's line, less the same in that metal's own oxide, were 92% (0.23 eV) off in r²SCAN, which misses that bar, though the sources themselves scatter by 0.1 to 0.3 eV. The shifts of metal–metal bonds in GaSe and InSe had the right sign and were 33% too small, but are too few for a test. No shift at a vacancy or a hydride was checked.", "series": "XPS shifts: pairs of H in oxygen vacancies in amorphous In–Ga–Zn oxide (In:Ga:Zn = 4:2:3)", "cell": {"name": "cell 1, site 121", "atoms_with_no_defect": "In32 Ga16 Zn24 O96", "side_Å": 12.83, "film's_density_g/cm³": 6.04}, "charge": "+2", "hydrogen_is": "one H on metal and a hydroxyl", "metals_about_the_vacant_site_in_the_perfect_film": "In2Ga2", "atoms_within_4_Å_of_the_defect_or_described_below,_by_their_numbers_in_this_cell,_xyz_in_Å": "the vacant site: 0.30 -0.10 -0.10; H 167: 0.00 0.00 0.00; H 168: -1.23 -0.08 -3.11; O 125: -0.45 0.12 -2.46; O 78: -2.41 -0.39 -3.99; Ga 46: -1.18 0.76 -0.75; Ga 37: 2.14 1.07 0.00; O 165: 1.99 -0.30 1.34; In 17: 0.38 -1.88 -1.68; In 12: 0.34 -1.60 1.91; Zn 69: 0.77 1.49 -3.22; Zn 71: -3.28 -1.41 -2.33; O 160: -1.43 -0.51 2.12; O 100: 1.38 2.05 -1.39; O 73: -1.70 -2.49 -1.75; Ga 33: -3.59 1.04 -4.20; O 115: -2.80 -0.12 -0.75; O 117: 0.19 -2.96 0.25; In 3: -1.51 -1.04 -5.84; O 134: -1.39 2.54 -0.48; O 156: -3.53 1.95 -2.58; O 133: 2.36 -2.24 -1.14; O 104: -0.55 2.91 -4.03; O 130: 0.26 -2.94 -3.46; Ga 36: -1.58 -3.39 -3.36; Zn 66: -0.58 3.16 1.36; O 132: 3.65 0.44 -0.89; O 123: 2.34 2.36 1.32; O 138: 0.74 -1.04 -5.90; In 29: -3.19 -1.07 1.19; O 157: -0.06 2.16 2.94; In 9: -1.99 3.52 -2.43; O 150: -0.90 0.90 6.12; O 113: 2.49 -0.79 -3.44; Ga 42: 3.51 -1.07 -1.96; O 105: -3.15 2.21 -5.53; O 72: -1.90 -3.22 -5.22; In 15: 1.89 1.25 3.14; Zn 61: -1.30 2.64 -5.93; O 143: 2.02 1.45 -4.70; Zn 56: 3.61 -1.39 1.61; O 97: 0.86 -0.40 3.85", "atoms": [{"line": "O 1s of atom 125", "is": "a hydroxyl's O", "neighbours_(and_how_many_O_each_metal_has)": "Ga at 1.96 Å (3 O), Zn at 1.99 Å (4 O), In at 2.30 Å (5 O); H at 1.035 Å", "from_the_defect_Å": 1.04, "in_the_perfect_film": "Ga at 1.84 Å (4 O), Zn at 1.89 Å (4 O), In at 2.20 Å (6 O)", "moved_from_there_Å": 0.12, "initial-state_shift_in_r²SCAN_eV": 1.39, "of_which_the_change_from_the_perfect_film_eV": 1.8, "shift_with_the_hole_eV": {"r²SCAN": 1.89, "LAK": 2.01, "HSE06": 1.93}}, {"line": "Ga 2p of atom 46", "is": "the nearest metal to an H on metal", "neighbours": "O at 1.82, 1.84 and 1.96 Å; H at 1.59 Å; nearest metal In at 3.20 Å", "from_the_defect_Å": 1.59, "in_the_perfect_film": "O at 1.84, 1.84, 1.86 and 1.89 Å; nearest metal In at 2.99 Å", "moved_from_there_Å": 0.24, "initial-state_shift_in_r²SCAN_eV": 0.75, "of_which_the_change_from_the_perfect_film_eV": 0.61, "shift_with_the_hole_eV": {"r²SCAN": 0.59, "LAK": 0.62, "HSE06": 0.6}}], "other_atoms_within_4_Å": {"columns": "the atom (and its neighbours), its distance from the defect in Å, its initial-state shift in r²SCAN, and the change in that from the perfect film, in eV", "rows": ["O 78 (InGaZn) 1.50 0.53 0.76", "Ga 37 (4 O, was 5 O) 2.19 0.68 0.41", "O 165 (In2GaZn) 2.23 0.74 0.61", "In 17 (5 O, was 6 O) 2.38 0.43 0.58", "In 12 (5 O) 2.50 0.31 0.24", "Zn 69 (4 O) 2.54 0.47 0.52", "Zn 71 (5 O) 2.57 0.11 0.32", "O 160 (In3) 2.61 0.00 0.08", "O 100 (InGaZn) 2.73 0.27 0.55", "O 73 (InGaZn2) 2.82 0.07 0.20", "Ga 33 (4 O) 2.82 0.09 0.21", "O 115 (InGa2Zn) 2.84 0.47 0.04", "O 117 (In3Zn) 2.87 0.26 0.34", "In 3 (6 O) 2.90 0.25 0.25", "O 134 (InGaZn2) 2.94 0.44 -0.02", "O 156 (In2Ga) 3.11 0.26 -0.04", "O 133 (In2Ga) 3.15 -0.12 0.33", "O 104 (InZn3) 3.19 0.46 0.16", "O 130 (In2Ga) 3.24 -0.45 0.18", "Ga 36 (5 O) 3.35 0.09 0.09", "Zn 66 (4 O) 3.49 0.15 -0.20", "O 132 (InGa2) 3.49 0.58 0.09", "O 123 (InGa2) 3.50 0.27 0.17", "O 138 (In3Zn) 3.55 -0.19 0.30", "In 29 (5 O) 3.57 -0.20 -0.09", "O 157 (In2Zn2) 3.65 0.08 0.04", "In 9 (6 O) 3.73 0.17 -0.09", "O 150 (In2Zn2) 3.74 -0.12 0.24", "O 113 (InGa2) 3.80 -0.32 0.07", "Ga 42 (4 O) 3.84 -0.11 0.10", "O 105 (Ga2Zn) 3.84 -0.06 0.06", "O 72 (In3Ga) 3.85 0.49 0.00", "In 15 (6 O) 3.86 0.41 0.39", "Zn 61 (4 O) 3.91 -0.06 0.14", "O 143 (GaZn3) 3.93 0.29 0.17", "Zn 56 (4 O) 3.95 0.17 0.35", "O 97 (In4, was In3Zn) 3.96 0.00 0.34"]}, "initial-state_shifts_in_r²SCAN_of_the_cell's_94_O_other_than_a_hydroxyl's": {"mean_change_from_the_perfect_film_of_the_22_within_4_Å_eV": 0.21, "greatest_eV": {"here": 0.74, "at_the_same_sites_in_the_perfect_film": 0.69}, "number_over_+0.8_eV": {"here": 0, "at_the_same_sites_in_the_perfect_film": 0}}, "rough_addition_to_the_shifts_beside_the_defect_if_it_were_alone,_with_no_background_or_free_carriers,_as_a_point_charge_in_the_film's_calculated_static_permittivity_eV": 0.41, "mean_seconds_for_one_hole_on_16_vCPUs,_with_the_last_two_starting_from_r²SCAN's_orbitals": {"the start in PBEsol": 246, "r²SCAN": 389, "LAK": 477, "HSE06": 2496}, "run_times": ["r²SCAN ground state, with core levels and field gradients, in VASP, 2 runs (168 to 169 atoms): 425 to 877 s each on 16 vCPUs (Intel Xeon).", "single points with a core hole in r²SCAN, then LAK, then HSE06, in VASP, 2 runs (169 atoms): 3,176 to 4,042 s each on 16 vCPUs (AMD EPYC, Intel Xeon).", "LAK ground state, with core levels and field gradients, in VASP (169 atoms): 1,080 s on 16 vCPUs (Intel Xeon).", "HSE06 ground state, with core levels and field gradients, in VASP (169 atoms): 3,211 s on 16 vCPUs (AMD EPYC)."]}